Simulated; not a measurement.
{"formula": "BaSrS2", "space_group": "P6_3/mmc", "property": "electric field gradients and quadrupole couplings", "method": {"name": "r²SCAN+rVV10", "program": "dft", "known_error": "In our tests on 74 crystals, 83 quadrupole couplings of various elements lay typically 10% from the measured ones, and within 25% four times in five, though small ones can be far off."}, "notes": ["The gradients are for atoms at rest. Vzz is the tensor's principal value of largest size. A coupling is the size of eQVzz/h, for the isotope's tabulated quadrupole moment Q (Stone, IAEA, INDC(NDS)-0833, 2021).", "The remaining notes are on the crystal's structure and ground state.", "The gap in r²SCAN+rVV10 is typically 20 to 30% too narrow, by our tests."], "caution": "The crystal's structure or ground state is in some doubt; see the notes after the results.", "structure": {"cell": {"a": 4.317, "c": 14.661}, "sites": [["Ba", "2c", "1/3", "2/3", 0.25], ["Sr", "2a", 0, 0, 0], ["S", "4f", "1/3", "2/3", 0.6169]], "relaxed_in": "r²SCAN+rVV10", "starting_structure": "a calculated one from the Alexandria database"}, "values": {"sites": {"Ba": {"Vzz_1e21_V_per_m2": -9.29, "asymmetry": 0.0, "isotope": "137Ba", "quadrupole_coupling_size_MHz": 53.0, "highest_NQR_line_MHz": 26.5}, "Sr": {"Vzz_1e21_V_per_m2": 0.58, "asymmetry": 0.0, "isotope": "87Sr", "quadrupole_coupling_size_MHz": 4.29, "highest_NQR_line_MHz": 0.715}, "S": {"Vzz_1e21_V_per_m2": -0.35, "asymmetry": 0.0, "Vzz_axis": "along c", "isotope": "33S", "quadrupole_coupling_size_MHz": 0.585, "highest_NQR_line_MHz": 0.292}}}, "ground_state": {"method": "r²SCAN+rVV10", "program": "dft", "energy_above_hull_meV_per_atom": 36, "magnetic_order": "none"}, "notes_on_the_results": {"notes": ["By Löwdin's projections, S's p orbital along the axis of Vzz holds 1.61 electrons, and the two across it 1.61 each on average. These counts move charge from anions to cations, so they compare only between sites with like neighbours, and to about 0.03 electron. In our tests an imbalance of under 0.2 electron followed the gradient poorly.", "The remaining notes are on the crystal's structure and ground state.", "Another structure of this formula, one from Alexandria in space group R-3m, lies 23 meV per atom below the crystal."]}, "run_times": {"this_property": ["r²SCAN+rVV10 single point with electric field gradients (8 atoms, 243 k-points): 11 s on 4 vCPUs (Intel Xeon).", "r²SCAN+rVV10 single point (8 atoms, 243 k-points): 12 s on 4 vCPUs (AMD EPYC).", "Together these used 92 vCPU-seconds."]}}